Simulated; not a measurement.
{"formula": "PbF2", "space_group": "Pnma", "property": "band gap", "method": {"name": "HSE06, without phonons or spin–orbit coupling, but for the values that name the coupling", "program": "dft", "known_error": "In our tests on ten halides of Tl or Pb, HSE06 without spin–orbit coupling missed the measured gap by 0.3 eV on average, either way."}, "notes": ["HSE06's band edges were sought on its k-mesh, at points where the ground state's bands lie at or near their edges, and where its own levels pointed to a narrower gap. So a place that symmetry doesn't fix is usually taken from those bands, and is only rough.", "The change that spin–orbit coupling makes to the gap is from HSE06 made self-consistent with it.", "In our tests on five halides of Tl or Pb, HSE06's gap with the coupling was 0.4 to 1.0 eV narrower than the measured one.", "Coordinates of k are in the reciprocal axes of the conventional cell."], "values": {"band_gap_eV": 5.57, "gap_type": "indirect", "valence_top_at": "near k = (0, 0.36, 0)", "conduction_bottom_at": "Γ", "least_direct_gap_eV": 5.83, "least_direct_gap_at": "Γ", "band_gap_with_spin_orbit_eV": 5.2, "least_direct_gap_with_spin_orbit_eV": 5.46}, "measured": ["Measured on PbF2 (CaF2 type, Fm-3m): band gap 5.0 eV (approximate).", "Measured on PbF2 (Fm-3m): band gap 5.84 eV (298 K, reflectance)."], "structure": {"cell": {"a": 6.419, "b": 3.884, "c": 7.683}, "sites": [["Pb", "4c", 0.2445, 0.25, 0.1043], ["F", "4c", 0.0271, 0.25, 0.8482], ["F", "4c", 0.1406, 0.25, 0.4362]], "relaxed_in": "r²SCAN", "starting_structure": "a measured one from the Crystallography Open Database"}, "ground_state": {"method": "r²SCAN", "program": "dft", "energy_above_hull_meV_per_atom": 0, "band_gap_eV": 4.78, "band_gap_with_spin_orbit_eV": 4.39, "magnetic_order": "none"}, "run_times": {"this_property": ["HSE06 single point with band energies, 2 runs (12 atoms, 45 k-points): 12 s (bands at 1 k-point) and 14 s (bands at 9 k-points) on 16 vCPUs (AMD EPYC).", "HSE06+SOC single point with band energies (12 atoms, 45 k-points, bands at 1 k-point): 66 s on 16 vCPUs (AMD EPYC).", "Together these used 25 vCPU-minutes."]}}